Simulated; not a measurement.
{"formula": "TlBiSe2", "space_group": "R-3m", "property": "band gap", "method": {"name": "HSE06, without phonons or spin–orbit coupling, but for the values that name the coupling", "program": "dft", "known_error": "In our tests on 56 compounds of Tl, Pb or Bi, HSE06 without spin–orbit coupling missed the measured gap by 0.5 eV on average, and was usually too wide."}, "notes": ["The change that spin–orbit coupling makes to the gap is from HSE06 made self-consistent with it.", "The gap with the coupling is the one to compare with measurement.", "In our tests on 16 gaps under 4 eV, HSE06 with the coupling was 0.2 eV narrower than measured on average, and it can be 1 eV narrower in an ionic crystal.", "The remaining notes are on the crystal's structure and ground state.", "The ground state's two gaps alone don't show whether spin–orbit coupling has inverted the bands."], "caution": "Some of these results are doubtful; see the notes after them.", "values": {"band_gap_eV": 0.5, "gap_type": "direct", "valence_top_at": "Γ", "conduction_bottom_at": "Γ", "least_direct_gap_eV": 0.5, "band_gap_with_spin_orbit_eV": 0.12, "least_direct_gap_with_spin_orbit_eV": 0.12}, "structure": {"cell": {"a": 4.248, "c": 22.634}, "sites": [["Tl", "3a", 0, 0, 0], ["Bi", "3b", 0, 0, 0.5], ["Se", "6c", 0, 0, 0.2396]], "relaxed_in": "r²SCAN+rVV10", "starting_structure": "a calculated one from the Materials Project"}, "ground_state": {"method": "r²SCAN+rVV10", "program": "dft", "energy_above_hull_meV_per_atom": 0, "band_gap_eV": 0.34, "band_gap_with_spin_orbit_eV": 0.18, "magnetic_order": "none"}, "notes_on_the_results": {"notes": ["In so narrow a gap the coupling may have inverted the bands, which this calculation doesn't check."]}, "run_times": {"this_property": ["HSE06 single point with band energies (4 atoms, 196 k-points, bands at 2 k-points): 17 s on 16 vCPUs (AMD EPYC).", "HSE06+SOC single point (4 atoms, 196 k-points): 69 s on 16 vCPUs (AMD EPYC).", "HSE06+SOC single point with band energies, 2 runs (4 atoms, 196 k-points, bands at 3 k-points): 92 s to 2.3 min each on 16 vCPUs (AMD EPYC).", "Together these used 84 vCPU-minutes."]}}